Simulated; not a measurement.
{"formula": "Li8Ta2O9", "space_group": "P-1", "property": "point defect", "of": {"defect": "F on O's site", "site": ["O", "2i", 0.0223, 0.355, 0.857]}, "method": {"name": "r²SCAN supercell at one k-point, searched from several starting structures in PBEsol, corrected for its size, and set against HSE06's band edges", "program": "VASP 6.6.1, with our DFT code for the band edges and the permittivity, and pydefect 0.10.1 for the correction", "known_error": "Twenty donors' levels were 0.15 eV from measured ones on average, but the seven deeper than 0.1 eV were 0.4 off and the worst 1.4; formation energies were 0.5 eV off for Schottky and Frenkel pairs, nearly all in halides, and a like calculation of neutral oxygen vacancies was 0.8 eV off."}, "notes": ["Only the nearest neighbours are listed, so longer bonds may be left out. In such a compound of Ta, HSE06's gap may be too wide as well as too narrow, and the levels' depths err with it. The edges' error also passes into the formation energies of charged states, and of those with a shallow or localised carrier.", "The remaining notes are on the crystal's structure and ground state.", "In a wide-gap oxide of Ti, V, Nb, Ta, Mo or W, the gap in r²SCAN is typically 0 to 15% below the measured edge of absorption, by our tests."], "caution": "Some of these results are doubtful; see the notes after them.", "structure": {"cell": {"a": 5.846, "b": 8.753, "c": 15.172, "alpha": 87.21, "beta": 79.21, "gamma": 70.63}, "sites": [["Li", "2i", 0.0259, 0.1259, 0.0415], ["Li", "2i", 0.0695, 0.6217, 0.4637], ["Li", "2i", 0.0909, 0.878, 0.7354], ["Li", "2i", 0.0976, 0.4095, 0.1404], ["Li", "2i", 0.1726, 0.6242, 0.237], ["Li", "2i", 0.1753, 0.8704, 0.5369], ["Li", "2i", 0.2061, 0.3729, 0.9603], ["Li", "2i", 0.242, 0.9095, 0.3479], ["Li", "2i", 0.287, 0.6269, 0.0493], ["Li", "2i", 0.2897, 0.3757, 0.764], ["Li", "2i", 0.3292, 0.1295, 0.4459], ["Li", "2i", 0.3716, 0.8388, 0.1587], ["Li", "2i", 0.4188, 0.379, 0.5219], ["Li", "2i", 0.4405, 0.877, 0.9794], ["Li", "2i", 0.4481, 0.1237, 0.2623], ["Li", "2i", 0.4727, 0.6602, 0.6468], ["Ta", "2i", 0.0077, 0.375, 0.3487], ["Ta", "2i", 0.1403, 0.1231, 0.8558], ["Ta", "2i", 0.2427, 0.129, 0.6391], ["Ta", "2i", 0.391, 0.6254, 0.8543], ["O", "2i", 0.0223, 0.355, 0.857], ["O", "2i", 0.0361, 0.1384, 0.5549], ["O", "2i", 0.0408, 0.874, 0.2524], ["O", "2i", 0.1021, 0.3766, 0.6591], ["O", "2i", 0.1005, 0.6351, 0.9401], ["O", "2i", 0.1304, 0.1434, 0.3433], ["O", "2i", 0.1459, 0.8889, 0.0632], ["O", "2i", 0.194, 0.6238, 0.7496], ["O", "2i", 0.205, 0.3852, 0.4359], ["O", "2i", 0.2641, 0.8733, 0.8414], ["O", "2i", 0.277, 0.6128, 0.5605], ["O", "2i", 0.3088, 0.3724, 0.247], ["O", "2i", 0.3413, 0.1117, 0.9426], ["O", "2i", 0.3591, 0.8968, 0.6425], ["O", "2i", 0.4217, 0.1255, 0.7501], ["O", "2i", 0.4231, 0.3627, 0.0569], ["O", "2i", 0.4753, 0.8556, 0.441], ["O", "2i", 0.4886, 0.6056, 0.1559]], "relaxed_in": "r²SCAN", "starting_structure": "a guess, made by putting other elements into another crystal's structure, and relaxing or resizing it with learned potentials"}, "values": {"host_band_gap_eV": 5.57, "stable_charges": [1, 0], "further_charges_may_be_stable": true, "transition_levels": [{"charges": "+1/0", "above_valence_band_eV": 4.58, "below_conduction_band_eV": 0.99, "kind": "electron localised at the defect"}], "formation_energy_with_fermi_level_at_valence_band_top_eV": {"+1": -3.48, "0": 1.09}, "formation_energy_with_fermi_level_in_mid_gap_eV": -0.7, "growth_for_these_energies": {"favours_the_defect": "most", "chemical_potentials_from_elements_at_0_K_eV": {"F": -5.61, "O": -4.87}, "in_equilibrium_with": ["elemental Ta", "solid Li₃TaO₄ from the Materials Project", "solid LiF from the Materials Project"]}, "unpaired_electrons": {"+1": 0, "0": 1}, "capture_of_a_carrier": {"charge_before": 0, "captures": "hole", "zero_phonon_line_eV": 4.57, "relaxation_energy_eV": 1.2, "mean_phonon_energy_meV": 85, "huang_rhys_factor": 14.1, "classical_barrier_to_nonradiative_capture_eV": 2.38, "emission_peak_if_radiative_eV": 3.38, "emission_width_at_300_K_eV": 0.78}}, "ground_state": {"method": "r²SCAN", "program": "our DFT code", "energy_above_hull_meV_per_atom": 0, "magnetic_order": "none"}, "notes_on_the_results": {"notes": ["Charges from +1 to −1 were calculated, in a supercell of 152 atoms whose images lie 8.8 Å apart. There, at one mean-value k-point, away from Γ, VASP relaxed twelve defect structures with PBEsol, and then, with r²SCAN, the best at each charge that the defect held. A relaxation stops, often at its first step in the second functional, once it is predicted to gain under 4 meV more in the first or 8 meV in the second, and that gain is counted. One that runs out of steps may have up to 50 meV left. The size correction (after Kumagai and Oba) uses a static permittivity of 15.5 to 18.0 by axis. Of three sites it is on the one that is lowest at a charge of +1, by 0.03 and 0.39 eV in PBEsol. Its other charges were started only there, and on another site its levels may differ. Of the 18 sites that O has, only three were calculated.", "Aligned by the mean electrostatic potential, HSE06's valence-band top lies 0.77 eV below r²SCAN's, and its conduction-band bottom 0.31 eV above r²SCAN's, whose gap is 4.49 eV with the supercell's settings. These values leave out spin–orbit coupling, which narrows the ground state's gap by 0.03 eV. Unless it is said below, a deep level stays put while those edges move, so its depth changes by that edge's shift.", "At the level (+1/0) the electron is localised on a single Ta (one with 1 F and 5 O neighbours). Its energy is taken from the orbital that it fills, in the distorted cell with that orbital empty, since r²SCAN would spread it out, and moves with the conduction-band bottom from r²SCAN to HSE06. It isn't known whether the defect can turn negative, since no starting structure put a second electron into the first one's distortion.", "At a charge of +1, it has 5 Li at 2.00 to 2.21 Å and 1 Ta at 2.17 Å, where O had 1 Ta at 1.92 Å and 5 Li at 1.94 to 2.10 Å. At a charge of 0 the defect has the localised electron. 74% of its orbital is on one Ta, with 7% on one O nearby. The Ta's 5 bonds to O, of 1.89 to 2.07 Å, lengthen by between 0.01 and 0.12 Å, and its bond to F, of 2.17 Å, lengthens by 0.02 Å.", "At a charge of 0 the defect can capture a hole from the valence-band top, which frees 4.57 eV. The atoms then move, by 1.8 amu^½ Å in mass-weighted distance, and give 1.20 eV to phonons, so the emission peaks at 3.38 eV. Of that relaxation, 0.36 eV is the correction for the cell's size, mostly for the ions' polarisation beyond it. The motion and its forces are only those within the cell. By the forces that set off that motion, the phonons' mean energy is 85 meV, and so the Huang–Rhys factor is 14. That makes the band 0.75 eV wide at half its height in the cold, and 0.78 eV at 300 K. The two states' parabolas cross 2.4 eV up, which is the classical barrier to capture without light. Any error in HSE06's gap passes into these energies. Stiff modes rule the phonons' mean energy, so the Huang–Rhys factor is a lower bound. The hole is taken from its band's edge, though by this method it first traps itself in this crystal, by 0.93 eV, which would lower the zero-phonon line by as much. In our tests in GaN, this method's emission peaks were 0.15 to 0.9 eV too low.", "At a charge of −1 the extra electrons spread widely from each of the search's usual starting structures that settled in PBEsol, whose conduction band lies too low. So four distorted starting structures were relaxed again at a k-point where that band lies 0.15 eV higher. None gave a settled structure with those electrons localised in the gap. A DX centre isn't ruled out.", "By this method an electron also traps itself in the perfect crystal, by 0.37 eV, so no more than the rest of its depth binds it to the defect.", "F₂ and O₂ are taken as no richer than at 1000 K and 1 bar, and all else is at 0 K. With the Fermi level less than 3.48 eV above the valence-band top its energy is below zero, so it would form until it had pushed the Fermi level back."]}, "run_times": {"this_property": ["Our DFT code, r²SCAN single point (76 atoms, 16 k-points): 16 s on 16 vCPUs (AMD EPYC).", "Our DFT code, HSE06 single point with band energies (76 atoms, 12 k-points, bands at 6 k-points): 6.6 min on 32 vCPUs (AMD EPYC).", "Our DFT code, r²SCAN single point with band energies (76 atoms, 30 k-points, bands at 4 k-points): 20 s on 16 vCPUs (AMD EPYC).", "Our DFT code, r²SCAN DFPT Γ-point phonons, permittivity and Born charges with their ground state (76 atoms, 16 k-points, further k-points of its own for the field's response): 7.3 min on 16 vCPUs (AMD EPYC).", "pydefect, finite-size charge corrections, 15 runs: 2 to 9 s each on 4 vCPUs (AMD EPYC), summing to 53 s.", "Its runs, timed or not, include those on the perfect crystal, and any on an element, but not those behind its hull of competing phases."]}}